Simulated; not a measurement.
{"formula": "BaSi2P2", "space_group": "P4_2mc", "property": "point defect", "of": {"defect": "Se on P's site"}, "method": {"name": "r²SCAN supercell at one k-point, searched from several starting structures in PBEsol, corrected for its size, and set against HSE06's band edges", "program": "VASP 6.6.1, with our DFT code for the band edges and the permittivity, and pydefect 0.10.1 for the correction"}, "notes": ["Charges from +1 to −1 were calculated, in a supercell of 60 atoms whose images lie 10.6 Å apart. There, at one mean-value k-point, away from Γ, VASP relaxed eleven defect structures with PBEsol, and then, with r²SCAN, the best at each charge that the defect held. A relaxation stops, often at its first step in the second functional, once it is predicted to gain under 4 meV more in the first or 8 meV in the second, and that gain is counted. One that runs out of steps may have up to 50 meV left. The size correction (after Kumagai and Oba) uses a static permittivity of 14.7 to 16.7 by axis.", "Only the nearest neighbours are listed, so longer bonds may be left out."], "caution": "Some of these results are doubtful; see the notes after them.", "structure": {"cell": {"a": 7.509, "c": 8.347}, "sites": [["Ba", "2a", 0, 0, 0], ["Ba", "2c", 0, 0.5, 0.0302], ["Si", "4e", 0.1671, 0.5, 0.6136], ["Si", "4e", 0.3347, 0.5, 0.3704], ["P", "8f", 0.2382, 0.257, 0.7578]], "relaxed_in": "r²SCAN", "starting_structure": "a guess, made by putting other elements into another crystal's structure, and relaxing or resizing it with learned potentials"}, "values": {"host_band_gap_eV": 1.34, "stable_charges": [1, 0], "transition_levels": [{"charges": "+1/0", "above_valence_band_eV": 1.3, "below_conduction_band_eV": 0.04, "kind": "shallow donor"}], "formation_energy_with_fermi_level_at_valence_band_top_eV": {"+1": 0.68, "0": 1.98, "-1": 3.59}, "formation_energy_with_fermi_level_in_mid_gap_eV": 1.35, "growth_for_these_energies": {"favours_the_defect": "most", "chemical_potentials_from_elements_at_0_K_eV": {"Se": -2.02, "P": -0.39}, "in_equilibrium_with": ["elemental Si", "solid BaSe from the Materials Project", "solid BaSi₇P₁₀ from OQMD"]}}, "ground_state": {"method": "r²SCAN", "program": "our DFT code", "energy_above_hull_meV_per_atom": 0, "magnetic_order": "none"}, "notes_on_the_results": {"notes": ["Aligned by the mean electrostatic potential, HSE06's valence-band top lies 0.26 eV below r²SCAN's, and its conduction-band bottom 0.20 eV above r²SCAN's, whose gap is 0.87 eV with the supercell's settings. Unless it is said below, a deep level stays put while those edges move, so its depth changes by that edge's shift.", "The level (+1/0) is shallow: no deeper state of its electron was found by a search that began in PBEsol, and a hydrogen-like model with a calculated band mass of 0.69 free-electron masses binds it by roughly 0.037 eV. No negative state was found to be stable in the gap (though the crossing (+1/−1) lies only 0.12 eV inside the conduction band).", "At a charge of +1, it has 2 Si at 2.38 Å, where P had 2 Si at 2.25 Å.", "At a charge of −1 it or the atoms near it can rearrange, but the best such structure that was found misses being stable by 0.27 eV where it comes nearest: it has 1 Si at 2.30 Å, where P had 2 Si at 2.25 Å (of which 1 Si is now 3.38 Å away), and lies 0.3 Å off the site, and one Si atom has moved 0.9 Å away from the defect's site.", "At a charge of −1 the extra electrons spread widely from each of the search's usual starting structures that settled in PBEsol, whose conduction band lies too low. So four distorted starting structures were relaxed again at a k-point where that band lies 0.23 eV higher. None gave a settled structure with those electrons localised in the gap. A DX centre isn't ruled out.", "The remaining notes are on the crystal's structure and ground state.", "At its size, the gap in r²SCAN is typically 20 to 40% too narrow, by our tests, and can be under half the real one."], "on_the_method": {"known_error": "Twenty donors' levels were 0.15 eV from measured ones on average, but the seven deeper than 0.1 eV were 0.4 off and the worst 1.4; formation energies were 0.5 eV off for Schottky and Frenkel pairs, nearly all in halides, and a like calculation of neutral oxygen vacancies was 0.8 eV off."}}, "run_times": {"this_property": ["Our DFT code, r²SCAN single point (20 atoms, 3×3×3 k-mesh): 17 s on 4 vCPUs (Intel Xeon).", "Our DFT code, HSE06 single point with band energies (20 atoms, 32 k-points, bands at 2 k-points): 4.5 min on 16 vCPUs (Intel Xeon).", "Our DFT code, r²SCAN single point with band energies (20 atoms, 54 k-points, bands at 4 k-points): 25 s on 4 vCPUs (Intel Xeon).", "Our DFT code, r²SCAN DFPT Γ-point phonons, permittivity and Born charges with their ground state (20 atoms, 48 k-points, further k-points of its own for the field's response): 1.7 min on 16 vCPUs (AMD EPYC).", "pydefect, finite-size charge corrections, 13 runs: 2 to 3 s each on 4 vCPUs, summing to 32 s.", "Its runs, timed or not, include those on the perfect crystal, and any on an element, but not those behind its hull of competing phases."]}}